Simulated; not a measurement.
{"formula": "Ca5Ag2Sb", "space_group": "I4/mcm", "property": "magnetic ground state among collinear orders", "method": {"name": "r²SCAN", "program": "dft", "known_error": "On metals with no moment on V to Ni or in an f shell in our tests, it told rightly whether a magnet has a net moment or is an antiferromagnet in 4 of 7, gave moments to 7 of 18 that have no magnetic order, and made weak magnets' moments several times too large. Its competing phases and elements may have used any of our builds. Put on one zero, their energies agreed within 0.13 meV per atom in nine of ten, but about one magnetic run in fifty ended in another state."}, "notes": ["The values with spin–orbit coupling rest on a further run, with no atom moved and the spins started along c. All the others leave it out.", "The polarisation is averaged over about 0.1 eV."], "caution": "Some of these results are doubtful; see the notes after them.", "structure": {"cell": {"a": 8.012, "c": 14.827}, "sites": [["Ca", "4c", 0, 0, 0], ["Ca", "16l", 0.1694, 0.6694, 0.1431], ["Ag", "8h", 0.3769, 0.8769, 0], ["Sb", "4a", 0, 0, 0.25]], "relaxed_in": "r²SCAN", "starting_structure": "a calculated one from the Alexandria database"}, "values": {"magnetic_order": "ferromagnetic", "kind_of_order_is_decided_in_this_method": true, "net_moment_μB_per_formula_unit": 0.47, "magnetisation_T": 0.023, "spin_polarisation_at_fermi_level_percent": 24, "with_spin_orbit": {"net_spin_moment_μB_per_formula_unit": 0.47}, "without_it_on_the_same_k_points": {"net_spin_moment_μB_per_formula_unit": 0.47}, "list_of_orders": [{"order": "parallel spins", "energy_meV_per_magnetic_atom": 0}, {"order": "no moments", "energy_meV_per_magnetic_atom": 8.9}]}, "ground_state": {"method": "r²SCAN", "program": "dft", "energy_above_hull_meV_per_atom": 35}, "notes_on_the_results": {"notes": ["By their coarse meshes of k-points, the list's energies can be several meV off.", "The moment lies between the atoms. DFT often gives a metal weak moments that the real one lacks, so this one's may not be real.", "This is the lowest state found from seven collinear starts. The list's distances and energies, per magnetic atom, are from rougher runs with fewer k-points, on the structure relaxed from parallel spins. With the two compared states relaxed and with the full k-points, the best other state lies 6.9 meV per magnetic atom higher. Most of the moment lies outside the spheres of the atoms that count as magnetic, so these energies aren't couplings between those atoms' spins. The atoms that count as magnetic here are 4/5 of the Ca."]}}